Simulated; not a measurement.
{"formula": "BiSc2SbO8", "space_group": "Cmmm", "property": "spin–orbit splittings at the band edges", "method": {"name": "r²SCAN with spin–orbit coupling", "program": "dft", "known_error": "In our tests on 11 semiconductors with no atom heavier than tellurium, r²SCAN's split-off energies were typically 5% under the measured ones (in Carrier and Wei, arXiv:cond-mat/0403409), while its gaps are usually too narrow, and its spin splittings have had only one test against measurement (Sakano et al., arXiv:1205.3005)."}, "notes": ["The bands, and so the gap, were made self-consistent with spin–orbit coupling, with no atom moved.", "The crystal has an inversion, which with time reversal keeps every level twofold, so no band's spins are split.", "The remaining notes are on the crystal's structure and ground state.", "The gap in r²SCAN is typically 20 to 30% too narrow, by our tests."], "values": {"r²SCAN_gap_without_the_coupling_eV": 1.1, "r²SCAN_gap_with_the_coupling_eV": 1.14, "valence_top_at": "Γ", "conduction_bottom_at": "Γ", "valence_spin_splitting_meV": 0, "valence_spin_splitting_coefficient_α_eV_Å": 0, "conduction_spin_splitting_meV": 0, "conduction_spin_splitting_coefficient_α_eV_Å": 0}, "structure": {"cell": {"a": 6.661, "b": 6.923, "c": 6.429}, "sites": [["Bi", "2a", 0, 0, 0], ["Sc", "4l", 0, 0.5, 0.2566], ["Sb", "2d", 0, 0, 0.5], ["O", "4g", 0.3066, 0, 0], ["O", "4h", 0.2947, 0, 0.5], ["O", "8n", 0, 0.191, 0.263]], "relaxed_in": "r²SCAN", "starting_structure": "a calculated one from the Alexandria database"}, "ground_state": {"method": "r²SCAN", "program": "dft", "energy_above_hull_meV_per_atom": 21, "magnetic_order": "none"}, "notes_on_the_results": {"notes": ["Without the coupling, neither edge is a threefold level that lies clear of the other bands, so no split-off energy is given."]}, "run_times": {"this_property": ["r²SCAN+SOC single point with band energies (12 atoms, 72 k-points, with a search for the band edges over many further k-points): 9 s on 16 vCPUs (AMD EPYC)."]}}